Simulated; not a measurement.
{"formula": "Ag4HfSe4", "space_group": "I-42m", "property": "band gap", "method": {"name": "HSE06, without phonons or spin–orbit coupling, but for the values that name the coupling", "program": "dft", "known_error": "In our tests on nine compounds of Cu with an early transition metal, HSE06 was usually too wide, by 0.3 eV on average, and in two such oxides of Ag it was within 0.25."}, "notes": ["HSE06's band edges were sought on its k-mesh, at points where the ground state's bands lie at or near their edges, and where its own levels pointed to a narrower gap. So a place that symmetry doesn't fix is usually taken from those bands, and is only rough.", "The change that spin–orbit coupling makes to the gap is from HSE06 made self-consistent with it.", "Coordinates of k are in the reciprocal axes of the conventional cell."], "structure": {"cell": {"a": 6.243, "c": 11.747}, "sites": [["Ag", "4c", 0, 0.5, 0], ["Ag", "4e", 0, 0, 0.2668], ["Hf", "2a", 0, 0, 0], ["Se", "8i", 0.2349, 0.2349, 0.125]], "relaxed_in": "r²SCAN+rVV10", "starting_structure": "a calculated one from the Alexandria database"}, "values": {"band_gap_eV": 1.85, "gap_type": "indirect", "valence_top_at": "near k = (0.48, 0.48, 0)", "conduction_bottom_at": "Γ", "least_direct_gap_eV": 2.32, "least_direct_gap_at": "Γ", "band_gap_with_spin_orbit_eV": 1.81, "least_direct_gap_with_spin_orbit_eV": 2.29}, "ground_state": {"method": "r²SCAN+rVV10", "program": "dft", "energy_above_hull_meV_per_atom": 95, "band_gap_eV": 1.23, "band_gap_with_spin_orbit_eV": 1.2, "magnetic_order": "none"}, "run_times": {"this_property": ["HSE06 single point with band energies, 2 runs (9 atoms): 23 s (16 k-points, bands at 1 k-point) and 57 s (75 k-points, bands at 5 k-points) on 16 vCPUs (AMD EPYC).", "HSE06+SOC single point with band energies (9 atoms, 16 k-points, bands at 1 k-point): 3.0 min on 16 vCPUs (AMD EPYC).", "Together these used 69 vCPU-minutes."]}}